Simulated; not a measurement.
{"formula": "SrAl2O4", "space_group": "P2_1", "property": "an insulator's gap by GW with its levels iterated, and r²SCAN's screening held", "method": {"name": "evGW₀, starting from the crystal as relaxed in r²SCAN", "program": "VASP 6.6.1; our DFT code", "as_run": ["evGW₀, by VASP on top of our DFT code's G₀W₀, on the structure that r²SCAN relaxed in our DFT code, without spin–orbit coupling or phonons. The levels in G are iterated, while the orbitals and the screening stay r²SCAN's."], "by_quantity": ["band gap, least direct gap: evGW₀"], "in_general": "The quasiparticle levels are put back into the Green's function until they reproduce themselves, while the orbitals and the screening stay r²SCAN's. That suits s and p semiconductors, and fails where r²SCAN's bands are poor. Spin–orbit coupling and phonons are left out. On nine simple solids it missed measured gaps, with phonons' effect removed, by 0.1 eV on average and 0.4 at worst. Our DFT code calculates the first step and VASP the further cycles. Our own scripts extrapolate the first step in plane waves and k-points, add the cycles' change, and interpolate onto denser bands."}, "notes": ["evGW₀, by VASP on top of our DFT code's G₀W₀, on the structure that r²SCAN relaxed in our DFT code, without spin–orbit coupling or phonons. The levels in G are iterated, while the orbitals and the screening stay r²SCAN's."], "structure": {"cell": {"a": 5.164, "b": 8.808, "c": 8.445, "beta": 93.5}, "sites": [["Sr", "2a", 0.199, 0, 0.0303], ["Sr", "2a", 0.2516, 0.9929, 0.4898], ["Al", "2a", 0.2, 0.323, 0.32], ["Al", "2a", 0.2222, 0.3247, 0.7082], ["Al", "2a", 0.2713, 0.6547, 0.2], ["Al", "2a", 0.2883, 0.662, 0.8099], ["O", "2a", 0.0623, 0.1985, 0.8287], ["O", "2a", 0.0979, 0.8276, 0.7941], ["O", "2a", 0.1016, 0.5093, 0.7322], ["O", "2a", 0.1181, 0.275, 0.5131], ["O", "2a", 0.3439, 0.5027, 0.3282], ["O", "2a", 0.3541, 0.6064, 0.0082], ["O", "2a", 0.4083, 0.1769, 0.2687], ["O", "2a", 0.4369, 0.8218, 0.2639]], "relaxed_in": "r²SCAN", "starting_structure": "a measured one from the Crystallography Open Database"}, "values": {"band_gap_by_evGW₀_in_eV": 7.67, "least_direct_gap_by_evGW₀_in_eV": 7.76}, "notes_on_the_results": {"notes": ["Band gap by evGW₀: 7.67 eV, indirect, from the zone-boundary point k = (0.5, 0, 0) to Γ. The least direct gap is 7.76 eV, at Γ. Here k is in the reciprocal axes of the conventional cell.", "Between the two edge states r²SCAN gives a gap of 4.92 eV, one step of GW from it gives 7.33 and evGW₀ gives 7.67.", "One step keeps only the share Z of the correction, 0.80 at the top and 0.87 at the bottom, and iterating the levels restores part of the rest.", "Convergence: the first step is our DFT code's, extrapolated in its k-mesh and basis, with a remainder that is fitted to higher cutoffs in small cells. What the cycles add to it is VASP's, on 4 k-points with the screening cut off at 100 eV. The numerical error is about ±0.12 eV, its largest part from the first step's extrapolations."], "on_the_method": {"caveats": ["The numerical error is about ±0.12 eV, its largest part from the first step's extrapolations."], "uncertainty_of_the_calculation": {"band gap": "0.12 eV"}}}, "run_times": {"this_calculation": ["Our DFT code, G₀W₀@r²SCAN quasiparticle energies with their ground state, 3 runs (28 atoms): from 37 s (2 k-points, 1,957 bands, 165 eV screening cutoff) to 49 s (16 k-points, 951 bands, 100 eV screening cutoff) on 16 vCPUs, summing to 2.1 min.", "Our DFT code, G₀W₀@r²SCAN quasiparticle energies with their ground state, 2 runs (28 atoms, 2 k-points): 13 s (951 bands, 100 eV screening cutoff) and 27 s (1,049 bands, 105 eV screening cutoff) on 4 vCPUs (AMD EPYC).", "Our DFT code, G₀W₀@r²SCAN quasiparticle energies with their ground state (28 atoms, 2 k-points, 3,762 bands, 260 eV screening cutoff): 66 s on 60 vCPUs (AMD EPYC).", "Our DFT code, r²SCAN single point with band energies (28 atoms, 24 k-points, bands at 4 k-points): 16 s on 4 vCPUs (AMD EPYC 9R45)."]}}